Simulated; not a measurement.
{"formula": "KAgPuBr5", "space_group": "C2/c", "property": "relaxed structure and formation energy", "method": {"name": "r²SCAN+rVV10", "program": "dft", "known_error": "On compounds of Pa to Cm in our tests, with or without rVV10, it missed over 50 measured formation enthalpies by 0.07 to 0.08 eV per atom and 147 volumes by 2.2% on average."}, "notes": ["A learned potential took the relaxation's first steps, and DFT finished it. No distortion of lower symmetry was looked for, except any that an order of spins or orbitals brings, so the crystal may be unstable against one.", "The values with spin–orbit coupling rest on a further run, with no atom moved and the spins started along c. All the others leave it out. With Pa to Cm we haven't tested the coupling's effect on the formation energy against measurement, and it can differ much between functionals and between programs.", "The hull is built from a list of measured and predicted phases of these elements, in the same method. Most of those were relaxed by a learned potential and then loosely by DFT, which in a few left the potential's cell as it was.", "In our tests the cohesive energies of 22 transition metals missed by 0.4 eV per atom on average, and a compound carries its elements' errors in proportion.", "In our tests the cohesive energies of Th to Cm missed by up to 1 eV per atom.", "The density takes Pu's mass number as 244.", "A label such as Br1 counts that element's sites, in the structure's order.", "The formation energy is relative to bcc K, fcc Ag, distorted δ-Pu (not its usual form, antiferromagnetic in r²SCAN+rVV10, unlike the real metal) and solid Br₂.", "Our list of phases has no other structure of this formula, so none was compared.", "A partly filled 5f shell has several states in r²SCAN, and a calculation can end in one that is up to 0.1 eV per atom above the lowest, with another gap and another ranking of the magnetic orders.", "The moments on plutonium are the spins alone, without the orbital moment, which opposes the spin and is usually as large or larger. The real moments on plutonium, and their order, may be quite different, or they may vanish. With five 5f electrons plutonium's real moment is about 1 μB at most, and with six it is zero, so a larger spin here doesn't mean a larger real moment.", "Plutonium has no stable isotope, so this crystal is radioactive.", "With spin–orbit coupling a gap in r²SCAN+rVV10 is usually too narrow, so it needn't be nearer the real one than the gap without.", "r²SCAN+rVV10 can choose the wrong magnetic order, or give one to a crystal that really has none."], "caution": "Some of these results are doubtful; see the notes after them.", "structure": {"cell": {"a": 9.042, "b": 12.508, "c": 10.29, "beta": 109.75}, "sites": [["K", "4e", 0, 0.3728, 0.25], ["Ag", "4e", 0, 0.675, 0.25], ["Pu", "4a", 0, 0, 0], ["Br", "4e", 0, 0.1055, 0.25], ["Br", "8f", 0.1389, 0.1968, 0.6188], ["Br", "8f", 0.1858, 0.4322, 0.9709]], "relaxed_in": "r²SCAN+rVV10", "before_relaxation": {"source": "a calculated one from the Alexandria database", "space_group": "C2/c", "cell": {"a": 9.415, "b": 12.891, "c": 10.793, "beta": 112.96}, "sites": [["K", "4e", 0, 0.3519, 0.25], ["Ag", "4e", 0, 0.6899, 0.25], ["Pu", "4a", 0, 0, 0], ["Br", "4e", 0, 0.0842, 0.25], ["Br", "8f", 0.1223, 0.2011, 0.6037], ["Br", "8f", 0.1862, 0.443, 0.9436]]}}, "values": {"formation_energy_eV_per_atom": -1.527, "energy_above_hull_meV_per_atom": 72, "cohesive_energy_eV_per_atom": 3.43, "band_gap_eV": 0.95, "gap_is_direct": true, "least_direct_gap_eV": 0.95, "density_g_per_cm3": 4.79, "volume_Å3_per_atom": 34.23, "magnetic_order": "ferromagnetic", "kind_of_order_is_decided_in_this_method": false, "net_moment_μB_per_formula_unit": 5.0, "formation_energy_with_spin_orbit_eV_per_atom": -1.51, "band_gap_with_spin_orbit_eV": 0.8, "dimensions_of_bonding": 3, "is_polar": false, "nearest_neighbours_Å": {"Ag–Br": 2.67, "Pu–Br": 2.85, "K–Br": 3.2}, "neighbours": {"K": "7 Br (5 at 3.20 to 3.37 and 2 at 3.86 Å) and 1 Ag at 3.78 Å [2 more Br at 4.20 Å]", "Ag": "4 Br (2 at 2.67 and 2 at 2.68 Å) [AgBr₄ tetrahedron, angles 98 to 120°]", "Pu": "6 Br (2 at 2.85, 2 at 2.88 and 2 at 2.89 Å) [PuBr₆ octahedron, angles 82 to 98°]", "Br1": "2 Pu at 2.89 Å (126° apart) and 1 K at 3.34 Å", "Br2": "1 Ag at 2.67 Å, 1 Pu at 2.85 Å and 1 K at 3.20 Å", "Br3": "1 Ag at 2.68 Å, 1 Pu at 2.88 Å and 2 K at 3.37 and 3.86 Å"}, "lowest_mixture_of_other_formulas": [{"formula": "K2PuBr5", "space_group": "Pnma", "share_of_atoms": 0.5, "formation_energy_eV_per_atom": -2.012, "structure_is_by_analogy": true}, {"formula": "AgBr", "space_group": "Fm-3m", "share_of_atoms": 0.25, "formation_energy_eV_per_atom": -0.436, "structure_is_from": "the Materials Project"}, {"formula": "PuBr3", "space_group": "C2/m", "share_of_atoms": 0.25, "formation_energy_eV_per_atom": -1.936, "structure_is_from": "the Materials Project"}], "energy_above_that_mixture_meV_per_atom": 72}, "notes_on_the_results": {"notes": ["Through its 4 Br, Ag shares corners with 4 Pu. Through its 6 Br, Pu shares corners with 4 Ag and 2 Pu (Pu–Br–Pu 126°). That count leaves out K.", "The magnetic order is undecided, since the lowest states are too close to rank with confidence.", "The band gap is direct, at Γ. Both edges of the gap belong to the majority spin. The conduction bands are as low at a point near k = (0.33, 0, −0.06), to within 0.01 eV. r²SCAN puts the filled 5f levels of plutonium too high and the empty ones too low, so the real gap may be much wider than r²SCAN's, as it was by 1.5 to 2 eV in our tests of three dioxides. Here k is in the reciprocal axes of the conventional cell."]}, "run_times": {"relaxation_and_ground_state": ["The learned potential PET-OMat, first guess at the structure, which DFT may not use (16 atoms): 7 s on 4 vCPUs (AMD EPYC).", "r²SCAN+rVV10 single point, 15 runs (spin-polarised): from 29 s (16 atoms, 45 k-points, light settings) to 8.7 min (32 atoms, 48 k-points) on 16 vCPUs, summing to 33 min.", "r²SCAN+rVV10 relaxation (16 atoms, 36 k-points, spin-polarised, 15 steps): 21 min on 16 vCPUs (Intel Xeon).", "r²SCAN+rVV10 single point with band energies, 3 runs (16 atoms, spin-polarised): from 39 s (24 k-points, bands at 16 k-points) to 4.2 min (96 k-points, bands at 110 k-points) on 16 vCPUs, summing to 7.3 min.", "r²SCAN+rVV10+SOC single point with band energies, 2 runs (16 atoms, 24 k-points): 3.2 min (bands at 16 k-points) and 25 min (with a search for the band edges over many further k-points) on 16 vCPUs.", "Together these used 24 vCPU-hours."]}}